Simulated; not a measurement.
{"formula": "KLiZnP2O7", "space_group": "Pmc2_1", "property": "surface energy and band edges", "of": {"face": "(1 1 0)", "termination": "half a plane of K, with 2 O at 0.22 Å beneath it as cut"}, "method": {"name": "r²SCAN on a slab, with HSE06 for the band edges that are marked so", "program": "dft", "known_error": "In our tests on ten faces, ionisation energies were on average 0.4 eV off in HSE06 and 0.8 in r²SCAN, and up to 1.1 and 1.7 too low (MgO), and seven faces' affinities 0.3 and 0.4 eV off on average, and up to 0.9 and 1.2; the surface energy is untested."}, "notes": ["The band edges are the crystal's own, and leave out the face's states in the gap.", "The cut leaves half of one plane on each side, and a face that ends in a whole plane can have very different values.", "The slab is bare and stoichiometric. A learned potential (PET-OMat) chose its cut and starting positions, from which r²SCAN relaxed it, with its middle held. A reconstruction may have been missed.", "The remaining notes are on the crystal's structure and ground state.", "The gap in r²SCAN is typically 20 to 30% too narrow, by our tests."], "caution": "Some of these results are doubtful; see the notes after them.", "values": {"surface_energy_J_per_m2": 0.54, "ionisation_energy_eV": 6.7, "electron_affinity_eV": 1.59, "ionisation_energy_hse06_eV": 7.58, "electron_affinity_hse06_eV": 1.24, "gap_at_face_eV": 4.44, "filled_surface_states_above_valence_top_eV": 0.48, "empty_surface_states_below_conduction_bottom_eV": 0.19, "tensile_surface_stress_averaged_over_directions_N_per_m": 0.0, "outer_atoms_move_out_from_slab_middle_A": {"K": -0.3}}, "structure": {"cell": {"a": 12.424, "b": 5.054, "c": 10.24}, "sites": [["K", "2a", 0, 0.0097, 0], ["K", "2b", 0.5, 0.5075, 0.2757], ["Li", "4c", 0.2509, 0.4632, 0.9868], ["Zn", "4c", 0.2493, 0.0387, 0.2835], ["P", "4c", 0.1174, 0.4733, 0.7304], ["P", "4c", 0.3825, 0.0307, 0.5359], ["O", "2a", 0, 0.4493, 0.2879], ["O", "2b", 0.5, 0.0592, 0.9835], ["O", "4c", 0.1245, 0.172, 0.7423], ["O", "4c", 0.1265, 0.4252, 0.0934], ["O", "4c", 0.1951, 0.391, 0.3256], ["O", "4c", 0.3057, 0.1173, 0.9443], ["O", "4c", 0.3747, 0.078, 0.1749], ["O", "4c", 0.3735, 0.3259, 0.5269]], "relaxed_in": "r²SCAN", "starting_structure": "a calculated one from the Materials Project", "slab": {"atoms": 240, "thickness_A": 23.4, "surface_cell": {"a": 10.24, "b": 13.41, "gamma": 90.0}}}, "ground_state": {"method": "r²SCAN", "program": "dft", "energy_above_hull_meV_per_atom": 0, "magnetic_order": "none"}, "notes_on_the_results": {"notes": ["The cut breaks 17.5 K–O (3.05 to 3.52 Å), 2.9 Li–O (1.90 to 1.93 Å) and 2.9 Zn–O (1.93 to 1.95 Å) bonds per nm², for the two new faces together.", "Another cut of this face, which the learned potential puts about as low or lower, wasn't calculated to the end or failed a check."]}, "run_times": {"this_property": ["The learned potential PET-OMat, first guess at the structure, which DFT may not use (48 atoms): 11 s on 4 vCPUs (Intel Xeon).", "The learned potential PET-OMat, screening and relaxations of candidate slabs, 9 runs: from 9 s (at most 128 atoms) to 20 min (at most 200 atoms, 8 faces) on 16 vCPUs, summing to 63 min.", "r²SCAN single point, 17 runs: from 13 s (48 atoms, 28 k-points) to 20 min (192 atoms, 30 k-points, cell with vacuum) on 16 vCPUs, summing to 50 min.", "r²SCAN single point, 4 runs (48 atoms): from 50 s to 2.0 min (both of those: 24 k-points) on 4 vCPUs (Intel Xeon), summing to 4.6 min.", "r²SCAN relaxation in a fixed cell, 7 runs (cell with vacuum): from 57 s (144 atoms, 2 k-points, 10 steps) to 10 min (240 atoms, 4 k-points, 13 steps) on 16 vCPUs, summing to 28 min.", "r²SCAN single point with band energies, 3 runs (4 k-points, bands at 12 k-points, cell with vacuum): from 2.8 min (192 atoms) to 12 min (240 atoms) on 16 vCPUs, summing to 20 min.", "r²SCAN single point with band energies, 2 runs (48 atoms, bands at 1 k-point): 29 s (8 k-points) and 37 s (12 k-points) on 4 vCPUs (Intel Xeon).", "HSE06 single point with band energies (48 atoms, 8 k-points, bands at 1 k-point): 19 s on 16 vCPUs (AMD EPYC).", "HSE06 single point (144 atoms, 2 k-points, cell with vacuum): 4.2 min on 16 vCPUs (Intel Xeon).", "Together these used 45 vCPU-hours.", "These runs were for 7 cuts of its faces together."]}}